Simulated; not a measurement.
{"formula": "Sc2O(TeO3)2", "space_group": "C2/c", "property": "electric field gradients and quadrupole couplings", "method": {"name": "r²SCAN", "program": "dft", "known_error": "In our tests on 74 crystals, 83 quadrupole couplings of various elements lay typically 10% from the measured ones, and within 25% four times in five, though small ones can be far off."}, "notes": ["The gradients are for atoms at rest. Vzz is the tensor's principal value of largest size. A coupling is the size of eQVzz/h, for the isotope's tabulated quadrupole moment Q (Stone, IAEA, INDC(NDS)-0833, 2021). A site's number counts its element's sites in the structure's order.", "Spin–orbit coupling is left out, which can move the gradients at and beside Te. In our tests it moved some heavy elements' by next to nothing, and Bi's in Bi₂Se₃ by over half.", "The remaining notes are on the crystal's structure and ground state.", "The gap in r²SCAN is typically 20 to 30% too narrow, by our tests."], "values": {"sites": {"Sc": {"Vzz_1e21_V_per_m2": 3.43, "asymmetry": 0.07, "Vzz_axis": "at 77° to its shortest bond (to O)", "isotope": "45Sc", "quadrupole_coupling_size_MHz": 18.3, "highest_NQR_line_MHz": 3.91}, "Te": {"Vzz_1e21_V_per_m2": -48.0, "asymmetry": 0.22}, "O1": {"Vzz_1e21_V_per_m2": 2.11, "asymmetry": 0.45, "isotope": "17O", "quadrupole_coupling_size_MHz": 1.31, "highest_NQR_line_MHz": 0.377}, "O2": {"Vzz_1e21_V_per_m2": 8.59, "asymmetry": 0.46, "isotope": "17O", "quadrupole_coupling_size_MHz": 5.32, "highest_NQR_line_MHz": 1.53}, "O3": {"Vzz_1e21_V_per_m2": 11.0, "asymmetry": 0.41, "isotope": "17O", "quadrupole_coupling_size_MHz": 6.78, "highest_NQR_line_MHz": 1.97}, "O4": {"Vzz_1e21_V_per_m2": 10.1, "asymmetry": 0.3, "isotope": "17O", "quadrupole_coupling_size_MHz": 6.28, "highest_NQR_line_MHz": 1.85}}}, "structure": {"cell": {"a": 9.273, "b": 8.039, "c": 9.933, "beta": 115.13}, "sites": [["Sc", "8f", 0.131, 0.0734, 0.4396], ["Te", "8f", 0.2154, 0.2549, 0.8009], ["O", "4e", 0, 0.9455, 0.25], ["O", "8f", 0.0992, 0.118, 0.0732], ["O", "8f", 0.1942, 0.4296, 0.0786], ["O", "8f", 0.2209, 0.2846, 0.3563]], "relaxed_in": "r²SCAN", "starting_structure": "a calculated one from the Alexandria database"}, "ground_state": {"method": "r²SCAN", "program": "dft", "energy_above_hull_meV_per_atom": 80, "magnetic_order": "none"}, "notes_on_the_results": {"notes": ["Among the atoms of Sc, Vzz lies along 2 different directions."]}, "run_times": {"this_property": ["r²SCAN single point with electric field gradients (22 atoms, 128 k-points): 14 s on 16 vCPUs (AMD EPYC)."]}}